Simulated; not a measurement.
{"formula": "TaIr3", "space_group": "Pm-3m", "property": "Raman spectrum", "method": {"name": "harmonic modes at Γ, from force constants by perturbation theory in r²SCAN", "program": "The DFT code, with our own scripts for the modes and their symmetries", "known_error": "In our tests on 8 metals, half of 23 measured Raman lines were met within 2.1%, but three were 13 to 15% off."}, "notes": ["The k-points can move a metal's low modes far: in our tests a denser mesh raised one by half in one metal, and made a large imaginary one real in another.", "The values leave out spin–orbit coupling."], "structure": {"cell": {"a": 3.898}, "sites": [["Ta", "1a", 0, 0, 0], ["Ir", "3c", 0, 0.5, 0.5]], "relaxed_in": "r²SCAN", "starting_structure": "a measured one from the Crystallography Open Database"}, "values": {"lines_allowed_by_symmetry": 0, "strongest_line_cm-1": null, "strongest_line_percent_of_area": null, "strongest_line_efficiency_1e-9_per_cm_per_sr": 0, "total_efficiency_1e-9_per_cm_per_sr": 0, "lines": [], "optical_modes_by_where_symmetry_allows_them": {"infrared": "2T1u", "neither Raman nor infrared": "T2u"}}, "ground_state": {"method": "r²SCAN", "program": "dft", "energy_above_hull_meV_per_atom": 0, "magnetic_order": "none"}, "notes_on_the_results": {"notes": ["There is no first-order Raman line. Weaker scattering by pairs of phonons isn't calculated.", "A separate calculation of its harmonic spectrum, by frozen waves, found no imaginary mode at its own wavevectors."]}, "run_times": {"this_property": ["r²SCAN DFPT Γ-point phonons with their ground state (4 atoms, 3,456 k-points): 78 s on 16 vCPUs (AMD EPYC)."]}}